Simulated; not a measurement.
{"formula": "Ti2NiPtGe2", "space_group": "Pm", "property": "refractive index and optical absorption", "method": {"name": "r²SCAN by independent particles, moved to HSE06's gap, without excitons, local fields, phonons or spin–orbit coupling", "program": "dft", "known_error": "In our tests on 54 crystals with direct gaps over 1.2 eV, it missed the refractive index measured below the gap by 3% on average, while Abbe numbers were about a quarter too high, and absorption near the edge was often only half the measured."}, "notes": ["If p, d or f levels of Pt form a band edge, spin–orbit coupling mixes them, which can brighten a weak or forbidden transition, though not one that parity forbids.", "The onsets share the error of HSE06's gap. In our tests on eight compounds of Cr, Fe, Co or Ni without moments, HSE06's gap was always wider than the measured one, by 0.5 to 2.3 eV, about as much as it lay above plain r²SCAN's.", "The remaining notes are on the crystal's structure and ground state.", "In an intermetallic compound, boride, carbide or silicide of a transition metal, the gap in r²SCAN can be too wide as well as too narrow."], "caution": "Some of these results are doubtful; see the notes after them.", "values": {"refractive_index_at_long_wavelengths": 4.27, "electronic_permittivity": 18.3, "refractive_index_at_589_nm": 6.0, "refractive_index_at_589_nm_by_polarisation": {"at 20° from c": 5.86, "at 11° from a": 6.08, "along b": 6.06}, "birefringence_at_long_wavelengths": 0.06, "birefringence_at_589_nm": 0.227, "abbe_number": null, "onset_of_direct_absorption_at_1_per_μm_eV": 1.52, "onset_above_band_gap_eV": 0.76, "onset_of_direct_absorption_at_10_per_μm_eV": 1.81, "direct_absorption_at_589_nm_per_μm": 30, "efficiency_of_an_ideal_solar_cell_0.5_μm_thick_by_direct_absorption_percent": 13.4}, "structure": {"cell": {"a": 7.11, "b": 4.085, "c": 13.583, "beta": 99.67}, "sites": [["Ti", "1a", 0, 0, 0], ["Ti", "1a", 0.239, 0, 0.7487], ["Ti", "1a", 0.4857, 0, 0.4847], ["Ti", "1a", 0.7517, 0, 0.2477], ["Ti", "1b", 0.2315, 0.5, 0.2454], ["Ti", "1b", 0.4762, 0.5, 0.992], ["Ti", "1b", 0.737, 0.5, 0.7437], ["Ti", "1b", 0.9869, 0.5, 0.4853], ["Ni", "1a", 0.0544, 0, 0.184], ["Ni", "1a", 0.2985, 0, 0.9328], ["Ni", "1a", 0.8025, 0, 0.4277], ["Ni", "1b", 0.2992, 0.5, 0.4263], ["Pt", "1a", 0.5477, 0, 0.6777], ["Pt", "1b", 0.0501, 0.5, 0.679], ["Pt", "1b", 0.5521, 0.5, 0.1826], ["Pt", "1b", 0.8016, 0.5, 0.9341], ["Ge", "1a", 0.1158, 0, 0.3679], ["Ge", "1a", 0.3542, 0, 0.1175], ["Ge", "1a", 0.6021, 0, 0.8713], ["Ge", "1a", 0.8596, 0, 0.6073], ["Ge", "1b", 0.1219, 0.5, 0.8725], ["Ge", "1b", 0.3578, 0.5, 0.6065], ["Ge", "1b", 0.616, 0.5, 0.3731], ["Ge", "1b", 0.8767, 0.5, 0.1249]], "relaxed_in": "r²SCAN", "starting_structure": "a calculated one from the Open Quantum Materials Database"}, "ground_state": {"method": "r²SCAN", "program": "dft", "energy_above_hull_meV_per_atom": 23, "magnetic_order": "none"}, "notes_on_the_results": {"notes": ["Every transition is moved up by 0.24 eV, which makes the least direct gap 1.00 eV, as in HSE06. The band gap in HSE06 is 0.76 eV, and without phonons nothing is absorbed between the two.", "The transition across r²SCAN's least direct gap, at Γ, is forbidden or nearly so: its Kane energy 2|p|²/m is under 0.01 eV. The first transition at that point whose mean Kane energy is 1 eV or more lies 1.22 eV higher.", "Direct absorption that is under 1 per μm, but can still matter in a thick piece, begins at the least direct gap of 1.00 eV.", "The polarisations' onsets lie close together: their spread, from where one reaches 1 per μm to where all do, is 0.03 eV.", "Up to 8 eV, the mean ε₂, smoothed by 0.1 eV, has peaks of 33 at 2.6 eV, 19 at 4.6 eV and 9.7 at 6.6 eV.", "Light of 589 nm lies above the direct gap, so the index there is the real part of a complex one, which we haven't tested and which can change fast with the wavelength. The mean index doesn't rise from 656 nm to 486, where it is 5.75 and 5.40, so it has no Abbe number.", "Sunlight (AM1.5G) offers 56.8 mA/cm² above the band gap of 0.76 eV, of which a film 500 nm thick on a mirror, with no reflection at its front, absorbs 31.0 by direct transitions. With only the radiative loss of a perfect absorber with that gap, a film's efficiency would be 13.4%.", "Spin–orbit coupling, which is left out, narrows the least direct gap by 0.08 eV, and may move the onsets by as much."]}, "run_times": {"this_property": ["HSE06 single point with band energies (24 atoms, 40 k-points, bands at 6 k-points): 93 s on 32 vCPUs (Intel Xeon).", "r²SCAN single point with independent-particle optics (24 atoms, 100 k-points, 50-point k-mesh for the optics, 336 bands, k·p interpolation between the k-points): 2.0 min on 16 vCPUs (Intel Xeon).", "r²SCAN single point with independent-particle optics (24 atoms, 100 k-points, 1 k-point for the optics, 112 empty bands): 2.2 min on 16 vCPUs (Intel Xeon).", "Together these used 2.0 vCPU-hours."]}}